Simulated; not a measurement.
{"series": "iPr-dad* → CH3CH(CH3)NCHCNCH(CH3)CH3* + H* (iPr-dad is 1,4-diisopropyl-1,4-diazabutadiene, C8H16N2), on the clean faces of conductors", "what_changes": "the face", "about": "These values are gathered from the members' own records, and the series may have further members that aren't given here. A pair of members is compared in the methods that have both. The methods disagree on it if two put it in opposite orders, each by more than any stated margin, and it's otherwise too close to tell if one is within that margin. Signs are counted likewise. A percentage is null where the mean size is within the margin. Agreement between methods doesn't show that they're right.", "quantities": [{"quantity": "the reaction's energy, in eV", "methods_and_checks": ["Plane-wave PAW DFT. rev-vdW-DF2 made the structures and vibrations, from starts that learned potentials proposed, and r²SCAN+rVV10, optB88-vdW and RPBE are single points on those structures. optB88-vdW is close kin to rev-vdW-DF2, so their agreement shows little, and RPBE has no dispersion, so it binds large fragments too weakly. A star marks what is adsorbed. Each fragment is alone in its cell on a clean face, where a film that grows is crowded and rough. Energies are electronic, with no zero-point energy unless they say so. Against 9 binding energies of H, O and small molecules on Ru, Rh and Ir, derived from measurements, the mean absolute error was 0.33 eV (29% of the mean size) in rev-vdW-DF2, 0.49 (43%) in r²SCAN+rVV10, 0.33 (29%) in optB88-vdW and 0.29 (25%) in RPBE. In rev-vdW-DF2, all of them were too strong. RPBE's error is mostly that of NH₃ and two alkanes, which it binds too weakly or not at all. In rev-vdW-DF2, 7 differences between them of over 0.2 eV (0.61 on average) were 25% off, and 100% had the right sign. So rev-vdW-DF2 missed our pass mark (0.2 eV and 25%, with differences under 50% off and 85% right in sign). Trends between faces are barely tested. No measured case had a halogen, a precursor or a large ligand, or was on Mo or a compound."], "members": [{"member": "CoSi(100)", "note": "iPr-dad* has a moment, but r²SCAN+rVV10 would make the whole slab a magnet. So that method ran without spin, and its energy includes rev-vdW-DF2's change with spin, of -0.00 eV.", "rev-vdW-DF2": -0.22, "r²SCAN+rVV10": -0.3, "optB88-vdW": -0.2, "RPBE": -0.13}, {"member": "CoSi₂(110)", "rev-vdW-DF2": -0.14, "r²SCAN+rVV10": -0.25, "optB88-vdW": -0.13, "RPBE": -0.34}, {"member": "CoSi₂(111)", "rev-vdW-DF2": -0.13, "r²SCAN+rVV10": -0.17, "optB88-vdW": -0.1, "RPBE": -0.49}, {"member": "NiSi₂(111)", "rev-vdW-DF2": 0.47, "r²SCAN+rVV10": 0.42, "optB88-vdW": 0.55, "RPBE": 0.62}], "agreement": {"margin": 0.05, "all methods but RPBE": {"on_each_member's_sign": {"agree": 4, "disagree": 0}, "on_each_pair's_order": {"agree": 4, "disagree": 0, "too_close_to_tell": 2}}, "all methods": {"on_each_member's_sign": {"agree": 4, "disagree": 0}, "on_each_pair's_order": {"agree": 3, "disagree": 3}}, "r²SCAN+rVV10 against rev-vdW-DF2": {"on_each_member's_sign": {"agree": 4, "disagree": 0}, "on_each_pair's_order": {"agree": 4, "disagree": 0, "too_close_to_tell": 2}, "mean_difference": -0.07, "mean_absolute_difference_as_percent_of_the_mean_size": 29.2, "mean_absolute_difference_in_changes_between_members_as_percent_of_their_mean_size": 11.5}, "optB88-vdW against rev-vdW-DF2": {"on_each_member's_sign": {"agree": 4, "disagree": 0}, "on_each_pair's_order": {"agree": 5, "disagree": 0, "too_close_to_tell": 1}, "mean_difference": 0.035, "mean_absolute_difference_as_percent_of_the_mean_size": 14.6, "mean_absolute_difference_in_changes_between_members_as_percent_of_their_mean_size": 10.6}, "RPBE against rev-vdW-DF2": {"on_each_member's_sign": {"agree": 4, "disagree": 0}, "on_each_pair's_order": {"agree": 3, "disagree": 2, "too_close_to_tell": 1}, "mean_difference": -0.08, "mean_absolute_difference_as_percent_of_the_mean_size": 83.3, "mean_absolute_difference_in_changes_between_members_as_percent_of_their_mean_size": 87.5}}}, {"quantity": "the barrier, as the rise from the reactants to the highest of them, the top and the products, in eV", "methods_and_checks": ["Plane-wave PAW DFT. rev-vdW-DF2 made the structures and vibrations, from starts that learned potentials proposed, and r²SCAN+rVV10, optB88-vdW and RPBE are single points on those structures. optB88-vdW is close kin to rev-vdW-DF2, so their agreement shows little, and RPBE has no dispersion, so it binds large fragments too weakly. A star marks what is adsorbed. Each fragment is alone in its cell on a clean face, where a film that grows is crowded and rough. Energies are electronic, with no zero-point energy unless they say so. Against 15 barriers of small molecules on Ru, Rh, Ir and NiAl, derived from measurements (three are those of functionals that match molecular beams, one of them RPBE), the mean absolute error was 0.41 eV (46% of the mean size) in rev-vdW-DF2, 0.50 (55%) in r²SCAN+rVV10, 0.35 (39%) in optB88-vdW and 0.16 (18%) in RPBE. On average rev-vdW-DF2 put the 7 from the gas 0.56 eV (77%) too low, the 5 splittings on the surface 0.29 eV (31%) too low and the 3 recombinations 0.28 eV (22%) too high. In rev-vdW-DF2, 29 differences between them of over 0.2 eV (0.87 on average) were 58% off, and 86% had the right sign. So rev-vdW-DF2 missed our pass mark (0.2 eV and 25%, with differences under 50% off and 85% right in sign). RPBE met it. Trends between faces are barely tested. No measured case had a halogen, a precursor or a large ligand, or was on Mo or a silicide."], "members": [{"member": "CoSi(100)", "note": "iPr-dad* has a moment, but r²SCAN+rVV10 would make the whole slab a magnet. So that method ran without spin, and its energy includes rev-vdW-DF2's change with spin, of -0.00 eV.", "rev-vdW-DF2": 0.49, "r²SCAN+rVV10": 0.52, "optB88-vdW": 0.52, "RPBE": 0.59}, {"member": "CoSi₂(110)", "rev-vdW-DF2": 0.48, "r²SCAN+rVV10": 0.6, "optB88-vdW": 0.55, "RPBE": 0.58}, {"member": "CoSi₂(111)", "rev-vdW-DF2": 0.59, "r²SCAN+rVV10": 0.65, "optB88-vdW": 0.62, "RPBE": 0.21}, {"member": "NiSi₂(111)", "rev-vdW-DF2": 1.18, "r²SCAN+rVV10": 1.18, "optB88-vdW": 1.3, "RPBE": 1.32}], "agreement": {"margin": 0.05, "all methods but RPBE": {"on_each_member's_sign": {"agree": 4, "disagree": 0}, "on_each_pair's_order": {"agree": 4, "disagree": 0, "too_close_to_tell": 2}}, "all methods": {"on_each_member's_sign": {"agree": 4, "disagree": 0}, "on_each_pair's_order": {"agree": 3, "disagree": 2, "too_close_to_tell": 1}}, "r²SCAN+rVV10 against rev-vdW-DF2": {"on_each_member's_sign": {"agree": 4, "disagree": 0}, "on_each_pair's_order": {"agree": 4, "disagree": 0, "too_close_to_tell": 2}, "mean_difference": 0.0525, "mean_absolute_difference_as_percent_of_the_mean_size": 7.7, "mean_absolute_difference_in_changes_between_members_as_percent_of_their_mean_size": 17.7}, "optB88-vdW against rev-vdW-DF2": {"on_each_member's_sign": {"agree": 4, "disagree": 0}, "on_each_pair's_order": {"agree": 5, "disagree": 0, "too_close_to_tell": 1}, "mean_difference": 0.0625, "mean_absolute_difference_as_percent_of_the_mean_size": 9.1, "mean_absolute_difference_in_changes_between_members_as_percent_of_their_mean_size": 14.1}, "RPBE against rev-vdW-DF2": {"on_each_member's_sign": {"agree": 4, "disagree": 0}, "on_each_pair's_order": {"agree": 3, "disagree": 2, "too_close_to_tell": 1}, "mean_difference": -0.01, "mean_absolute_difference_as_percent_of_the_mean_size": 26.3, "mean_absolute_difference_in_changes_between_members_as_percent_of_their_mean_size": 70.9}}}]}